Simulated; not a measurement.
{"formula": "FrBiPo2", "space_group": "R-3m", "property": "relaxed structure and formation energy", "method": {"name": "r²SCAN+rVV10", "program": "dft", "known_error": "On compounds with a large volume per atom in our tests, it missed measured formation enthalpies by 0.06 eV per atom and volumes by 1.7% on average."}, "notes": ["A learned potential took the relaxation's first steps, and DFT finished it. No distortion of lower symmetry was looked for, except any that an order of spins or orbitals brings, so the crystal may be unstable against one.", "The hull is built from a list of measured and predicted phases of these elements, in the same method. Most of those were relaxed by a learned potential and then loosely by DFT, which in a few left the potential's cell as it was.", "The density takes Po's mass number as 209.", "Nearly all the compounds of Fr and Po from which the hull is built are copies of like elements' compounds, so a missing competing phase is likelier than usual.", "Polonium and francium have no stable isotopes, so this crystal is radioactive.", "Without spin–orbit coupling, the gap in r²SCAN+rVV10 of a compound of Pb, Bi or Po can be far wider than the real one, as it is in PbTe and Bi₂Te₃.", "With spin–orbit coupling a gap in r²SCAN+rVV10 is usually too narrow, so it needn't be nearer the real one than the gap without."], "caution": "Some of these results are doubtful; see the notes after them.", "values": {"formation_energy_eV_per_atom": -0.549, "energy_above_hull_meV_per_atom": 0, "band_gap_eV": 0.68, "gap_is_direct": false, "least_direct_gap_eV": 0.83, "density_g_per_cm3": 8.02, "volume_Å3_per_atom": 43.98, "magnetic_order": "none", "formation_energy_with_spin_orbit_eV_per_atom": -0.457, "band_gap_with_spin_orbit_eV": 0.0, "states_at_fermi_level_with_spin_orbit_per_eV_per_atom": null, "dimensions_of_bonding": 3, "is_polar": false, "nearest_neighbours_Å": {"Bi–Po": 3.24, "Fr–Po": 3.92}, "neighbours": {"Fr": "6 Po at 3.92 Å and 6 Fr at 4.69 Å", "Bi": "6 Po at 3.24 Å [octahedron]", "Po": "3 Bi at 3.24 Å and 3 Fr at 3.92 Å"}, "lowest_mixture_of_other_formulas": [{"formula": "Fr3Bi7Po12", "space_group": "Cm", "share_of_atoms": 0.611, "formation_energy_eV_per_atom": -0.375, "structure_is_by_analogy": true}, {"formula": "Fr3BiPo3", "space_group": "P2_13", "share_of_atoms": 0.389, "formation_energy_eV_per_atom": -0.779, "structure_is_by_analogy": true}], "energy_above_that_mixture_meV_per_atom": -17}, "structure": {"cell": {"a": 4.685, "c": 27.758}, "sites": [["Fr", "3a", 0, 0, 0], ["Bi", "3b", 0, 0, 0.5], ["Po", "6c", 0, 0, 0.231]], "relaxed_in": "r²SCAN+rVV10", "before_relaxation": {"source": "a guess, made by putting other elements into another crystal's structure, with its cell estimated from like compounds, by learned potentials and a fit to DFT's volumes", "space_group": "R-3m", "cell": {"a": 4.793, "c": 27.657}, "sites": [["Fr", "3a", 0, 0, 0], ["Bi", "3b", 0, 0, 0.5], ["Po", "6c", 0, 0, 0.2338]]}}, "notes_on_the_results": {"notes": ["The values with spin–orbit coupling rest on a further run, with no atom moved. All the others leave it out. In our tests on four compounds of Pb, formation energies lay 0.12 eV per atom below measured enthalpies on average without the coupling, and 0.03 below with it. The states vary steeply with energy near the Fermi level, so their average can be far from the density at that level itself.", "With a gap as narrow as this crystal's, r²SCAN+rVV10 can put the wrong valley lowest, as it does in Ge.", "The formation energy is relative to bcc Fr (a calculated form, as the solid has never been made), rhombohedral Bi and simple cubic Po.", "Another structure of this formula, one built by analogy with a form of CsBiS₂, in space group P2_1/c, lies 28 meV per atom above the crystal.", "The relaxed crystal is itself among the listed phases, one built by analogy with a form of NaBiTe₂.", "No moments survive from a start with parallel spins.", "The band gap is indirect, from a point near k = (0.09, 0.09, 0) to the zone-boundary point k = (0, 0, 1.5). The least direct gap lies at the zone-boundary point k = (0, 0, 1.5). Here k is in the reciprocal axes of the conventional cell.", "With spin–orbit coupling it has no gap, as the valence and conduction bands overlap by at least 0.03 eV."]}, "run_times": {"relaxation_and_ground_state": ["The learned potential PET-MAD, first guess at the structure, which DFT may not use (4 atoms): 13 s on 4 vCPUs (AMD EPYC).", "r²SCAN+rVV10 single point, 2 runs (4 atoms): 15 s (81 k-points) and 28 s (50 k-points, spin-polarised) on 4 vCPUs (Intel Xeon).", "r²SCAN+rVV10 relaxation, 2 runs (4 atoms): 2.1 min (256 k-points, 9 steps) and 2.7 min (108 k-points, 13 steps) on 4 vCPUs (Intel Xeon).", "r²SCAN+rVV10 single point with band energies, 2 runs (4 atoms, 196 k-points): 22 s (bands at 29 k-points) and 30 s (bands at 95 k-points) on 4 vCPUs (Intel Xeon).", "r²SCAN+rVV10+SOC single point with band energies (4 atoms, 81 k-points, bands at 10 k-points): 88 s on 4 vCPUs (Intel Xeon).", "r²SCAN+rVV10+SOC single point with density of states (4 atoms, 864 k-points): 37 s on 16 vCPUs (AMD EPYC).", "Together these used 42 vCPU-minutes."]}}